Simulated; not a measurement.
{"formula": "CdSe", "space_group": "F-43m", "property": "point defect", "of": {"defect": "N on Se's site"}, "method": {"name": "HSE06 supercell at one k-point, with the atoms held where r²SCAN+rVV10 left them after a search in PBEsol, and corrected for its size", "program": "VASP 6.6.1, with our DFT code for the band gap and the permittivities, and pydefect 0.10.1 for the correction", "known_error": "Only two deep acceptors' levels were checked, which were 0.06 and 0.13 eV deeper than measured; it binds localised holes less deeply than our study in r²SCAN, by up to 2 eV in the widest gaps."}, "notes": ["Charges from +3 to −1 were calculated, in a supercell of 54 atoms whose images lie 12.9 Å apart. There, at one mean-value k-point, away from Γ, VASP relaxed 16 defect structures with PBEsol, and then, with r²SCAN+rVV10, the best at each charge that the defect held. A relaxation stops, often at its first step in the second functional, once it is predicted to gain under 4 meV more in the first or 8 meV in the second, and that gain is counted. One that runs out of steps may have up to 50 meV left. The size correction (after Kumagai and Oba) uses a static permittivity of 9.9.", "VASP then ran HSE06 on six of the defect's structures and on the perfect cell, with the atoms held. Those are the states that were stable in r²SCAN or might become so, and the hybrid hasn't tested any other charge. The valence-band top is the perfect cell's highest level, moved by r²SCAN's step from its k-point to the true top, and the gap of 1.5 eV is HSE06's by our DFT code.", "Only the nearest neighbours are listed, so longer bonds may be left out."], "caution": "Some of these results are doubtful; see the notes after them.", "values": {"host_band_gap_eV": 1.52, "stable_charges": null, "transition_levels": [{"charges": "+2/0", "above_valence_band_eV": null, "below_conduction_band_eV": null}, {"charges": "0/-1", "above_valence_band_eV": 0.25, "below_conduction_band_eV": 1.27}]}, "structure": {"cell": {"a": 6.101}, "sites": [["Cd", "4a", 0, 0, 0], ["Se", "4c", 0.25, 0.25, 0.25]], "relaxed_in": "r²SCAN+rVV10", "starting_structure": "a calculated one from the Materials Project"}, "ground_state": {"method": "r²SCAN+rVV10", "program": "our DFT code", "energy_above_hull_meV_per_atom": 0, "magnetic_order": "none"}, "notes_on_the_results": {"notes": ["At a charge of +1 it was run only without spin, between two states that have spin. So a lower state there may have been missed, and the level that skips it isn't settled.", "As the Fermi level rises through the gap, the defect's charge seems to go from +2 to 0, then −1. (+2/0) isn't settled, and came out 0.17 eV above the valence-band top and 1.36 eV below the conduction-band bottom. It takes more than one electron at once (negative U), and there the charge +1 lies 0.16 eV higher. (0/−1) lies 0.25 eV above the valence-band top and 1.27 eV below the conduction-band bottom.", "Counting from the valence-band top, the study from r²SCAN+rVV10's energies, in the same gap, has (0/−1) at 0.13 eV. That study's energy at a charge of 0 isn't plain r²SCAN's, whose self-interaction tends to spread a carrier. The trapped hole's energy is taken from its orbital, as calculated in the same structure without that carrier.", "At a charge of −1, it has 4 Cd at 2.18 Å, where Se had 4 Cd at 2.64 Å. At a charge of 0, with one unpaired electron and 91% of the atoms' spin on one N, it has 3 Cd at 2.18 Å, where Se had 4 Cd at 2.64 Å, and lies 0.5 Å off the site. At a charge of +2, with one unpaired electron and 82% of the atoms' spin on one N, it has 1 Se at 1.85 Å and 2 Cd at 2.26 Å, where Se had 4 Cd at 2.64 Å, and lies 1.3 Å off the site, and one Se atom has moved 1.5 Å towards the defect's site.", "At a charge of +3, HSE06 leaves a force of 0.8 eV/Å, net of any in the perfect cell, on an atom of a localised state that misses being stable by 0.22 eV, so that state might gain up to some tenths of an eV by relaxing.", "That near the valence-band top, and at so high a charge, (+2/0) may not lie in the gap at all, given the error of the correction for the cell's size.", "No starting structure put a second hole into the first one's distortion, so a state with two may lie lower than any here, which would deepen its level or add one.", "The remaining notes are on the crystal's structure and ground state.", "At its size, the gap in r²SCAN+rVV10 is typically 20 to 40% too narrow, by our tests, and can be under half the real one."]}, "run_times": {"this_property": ["Our DFT code, r²SCAN single point, 2 runs (2 atoms): 3 s (6×6×6 k-mesh) and 4 s (9×9×9 k-mesh) on 4 vCPUs (Intel Xeon).", "Our DFT code, r²SCAN single point with band energies, 3 runs (2 atoms): from 3 s (6×6×6 k-mesh, bands at 2 k-points) to 4 s (7×7×7 k-mesh, bands at 4 k-points) on 4 vCPUs, summing to 11 s.", "Our DFT code, HSE06 single point with band energies (2 atoms, 7×7×7 k-mesh, bands at 1 k-point): 12 s on 16 vCPUs (AMD EPYC).", "Our DFT code, r²SCAN DFPT Γ-point phonons, permittivity and Born charges with their ground state (2 atoms, 7×7×7 k-mesh, 10×10×10 k-mesh for the density and further k-points of its own for the field's response): 19 s on 4 vCPUs (AMD EPYC).", "pydefect, finite-size charge corrections, 24 runs: 1 to 3 s each on 4 vCPUs (AMD EPYC), summing to 52 s.", "Its runs, timed or not, include those on the perfect crystal, and the semilocal search for the defect's structures."]}}